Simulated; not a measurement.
{"formula": "Pt3Ga2Ge", "space_group": "P2_1/m", "property": "Bader charges", "method": {"name": "r²SCAN, with Bader's analysis of the density", "program": "our DFT code", "known_error": "In our tests on over 100 crystals, our DFT code's and VASP's mean charges of an element differed by 0.01 e in the median, and by about 0.3 e at most, in perchlorates, where our DFT code's match a calculation with all the electrons."}, "notes": ["Sites are numbered by element in the order of the structure's list, and are given only where an element's atoms differ by 0.05 e or more.", "A Bader charge is not an oxidation state: in a salt it's usually smaller, and in an alloy it also counts how the atoms share the space.", "Our own script averages the atoms' charges, and gives any maximum of the density on a bond between two like atoms of a non-metal or metalloid to those atoms.", "Electrons between the atoms, as in an electride, count as an atom's unless the density has a maximum there.", "The values leave out spin–orbit coupling."], "caution": "The crystal's structure or ground state is in some doubt; see the notes after the results.", "structure": {"cell": {"a": 6.151, "b": 3.869, "c": 8.226, "beta": 100.39}, "sites": [["Pt", "2e", 0.1124, 0.25, 0.1533], ["Pt", "2e", 0.2964, 0.25, 0.4986], ["Pt", "2e", 0.2709, 0.25, 0.8376], ["Ga", "2e", 0.5416, 0.25, 0.2875], ["Ga", "2e", 0.6911, 0.25, 0.9567], ["Ge", "2e", 0.9286, 0.25, 0.6296]], "relaxed_in": "r²SCAN", "starting_structure": "a calculated one from the Alexandria database"}, "values": {"mean_charges_e": {"Pt": -0.75, "Ga": 0.78, "Ge": 0.69}, "charges_of_unlike_sites_e": {"Pt1": -0.64, "Pt2": -0.71, "Pt3": -0.9}, "mean_basin_volumes_Å3": {"Pt": 19.7, "Ga": 11.8, "Ge": 13.5}}, "ground_state": {"method": "r²SCAN", "program": "our DFT code", "energy_above_hull_meV_per_atom": 77, "magnetic_order": "none"}, "notes_on_the_results": {"notes": ["The remaining notes are on the crystal's structure and ground state.", "The crystal's relaxation moved far from the starting structure."]}, "run_times": {"this_property": ["Our DFT code, r²SCAN single point with Bader charges (12 atoms, 432 k-points): 27 s on 16 vCPUs (Intel Xeon)."]}}